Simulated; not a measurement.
{"formula": "K2LiAlP2", "space_group": "Ibam", "property": "Seebeck coefficient against doping and temperature", "of": {"carriers": "electrons"}, "method": {"name": "Boltzmann equation at a constant relaxation time, on HSE06's bands with spin–orbit coupling, as our own script fitted them to its levels and r²SCAN's", "program": "The DFT code and BoltzTraP2 26.3.1", "known_error": "In our only tests with gaps over 1 eV in r²SCAN, on three oxides and TiCoSb, whose gaps reach 2.2 eV, it fell short of all 14 measured coefficients, typically by a third."}, "notes": ["BoltzTraP2 interpolated the bands from 252 k-points that symmetry leaves distinct, and misses further points near the edges by about 2 meV.", "Each mass is that of one parabolic band with as many electrons and the same conductivity or Seebeck coefficient.", "The values without an axis are for grains of all orientations side by side.", "While one sign of carrier conducts, the coefficient depends on how the relaxation time changes with energy, and not on its length. The second set of values has scattering in proportion to the density of states, which in doped crystals missed measurements by more, nearly always falling short, and sometimes had the wrong sign.", "Doping only moves the Fermi level in the static crystal's bands, which is crude at 10²¹ per cm³. Phonon drag and polarons are left out, and whether the crystal can be so doped or so heated isn't calculated.", "The remaining notes are on the crystal's structure and ground state.", "The gap in r²SCAN is typically 20 to 30% too narrow, by our tests."], "values": {"net_doping_per_cm3": [1e+18, 1e+19, 1e+20, 1e+21], "seebeck_coefficient_microvolt_per_K": {"300 K": [-475, -281, -116, -57], "600 K": [-586, -390, -209, -99], "900 K": [-666, -468, -280, -132]}, "seebeck_coefficient_with_scattering_by_density_of_states_microvolt_per_K": {"300 K": [-420, -228, -70, 26], "600 K": [-510, -314, -130, 2], "900 K": [-570, -372, -182, -30]}, "seebeck_coefficient_by_axis_microvolt_per_K": {"a": {"300 K": [-473, -279, -114, -55], "600 K": [-583, -387, -206, -97], "900 K": [-663, -466, -277, -132]}, "b": {"300 K": [-475, -280, -115, -38], "600 K": [-578, -381, -198, -73], "900 K": [-647, -449, -259, -108]}, "c": {"300 K": [-477, -282, -118, -68], "600 K": [-594, -398, -218, -112], "900 K": [-678, -481, -292, -142]}}, "conductivity_over_relaxation_time_1e18_per_ohm_m_s": {"300 K": [0.051, 0.51, 4.9, 40], "600 K": [0.047, 0.47, 4.6, 35], "900 K": [0.041, 0.41, 3.9, 31]}, "conductivity_over_relaxation_time_by_axis_1e18_per_ohm_m_s": {"a": {"300 K": [0.044, 0.44, 4.2, 32], "600 K": [0.04, 0.4, 3.8, 29], "900 K": [0.034, 0.34, 3.3, 25]}, "b": {"300 K": [0.044, 0.44, 4.2, 29], "600 K": [0.04, 0.4, 3.8, 25], "900 K": [0.032, 0.32, 3.1, 21]}, "c": {"300 K": [0.065, 0.65, 6.3, 58], "600 K": [0.062, 0.62, 6.1, 53], "900 K": [0.056, 0.56, 5.5, 47]}}, "fermi_level_above_the_conduction_band_bottom_eV": {"300 K": [-0.08, -0.01, 0.08, 0.29], "600 K": [-0.22, -0.09, 0.05, 0.26], "900 K": [-0.39, -0.21, -0.02, 0.23]}, "conductivity_mass_in_electron_masses": {"300 K": [0.55, 0.55, 0.57, 0.71], "600 K": [0.59, 0.6, 0.62, 0.8], "900 K": [0.69, 0.69, 0.72, 0.91]}, "seebeck_mass_in_electron_masses": {"300 K": [0.87, 0.87, 0.93, 1.9], "600 K": [1.0, 1.0, 1.1, 1.8], "900 K": [1.3, 1.3, 1.3, 1.7]}, "highest_power_factor_over_relaxation_time_1e10_W_per_m_K2_s": {"300 K": 13, "600 K": 34, "900 K": 54}, "doping_at_that_power_factor_per_cm3": {"300 K": 1e+21, "600 K": 1e+21, "900 K": 9e+20}, "seebeck_coefficient_at_that_power_factor_microvolt_per_K": {"300 K": -57, "600 K": -99, "900 K": -136}, "with_a_coefficient_of_at_least_100_microvolt_per_K": {"highest_power_factor_over_relaxation_time_1e10_W_per_m_K2_s": {"300 K": 6.7, "600 K": 34}, "doping_at_that_power_factor_per_cm3": {"300 K": 1e+20, "600 K": 1e+21}, "seebeck_coefficient_at_that_power_factor_microvolt_per_K": {"300 K": -101, "600 K": -100}}, "gap_of_these_bands_eV": 2.64}, "structure": {"cell": {"a": 6.145, "b": 14.741, "c": 6.092}, "sites": [["K", "8j", 0.2265, 0.1741, 0], ["Li", "4a", 0, 0, 0.25], ["Al", "4b", 0.5, 0, 0.25], ["P", "8j", 0.2207, 0.4114, 0]], "relaxed_in": "r²SCAN", "starting_structure": "a calculated one from the Materials Project"}, "ground_state": {"method": "r²SCAN", "program": "dft", "energy_above_hull_meV_per_atom": 0, "magnetic_order": "none"}, "notes_on_the_results": {"notes": ["The bands are r²SCAN's, corrected by a fit to HSE06's own levels at 42 k-points. Near the edges the fit misses a point that is left out of it by about 6 meV, on average.", "The bands have a gap of 2.64 eV, against a gap of 2.29 eV in r²SCAN with spin–orbit coupling.", "Within 0.3 eV of their bottom, the conduction bands have minima at a point near k = (0, 1, 0.33) (2 valleys), at Γ (one valley, 0.10 eV higher) and at a point near k = (0.47, 0, 0.42) (4 valleys, 0.26 eV higher). Here k is in the reciprocal axes of the conventional cell. Valleys with a barrier of under 15 meV between them count as one.", "The highest power factor is sought among the dopings of 10¹⁷ to 10²¹ per cm³ that give the coefficient the carriers' own sign, and leave the Fermi level within 0.5 eV of the gap. At 300 and 600 K it is still rising at one of those limits. At 300 and 600 K its coefficient is under 100 μV/K in size, so the carriers' own conduction of heat would leave a poor thermoelectric."]}, "run_times": {"this_property": ["r²SCAN+SOC single point with band energies, 7 runs (12 atoms, 32 k-points): from 7 s (bands at 8 k-points) to 24 s (bands at 91 k-points) on 16 vCPUs (AMD EPYC), summing to 99 s.", "Gaussian-process model of a hybrid's correction to the bands, 3 runs: 1 to 2 s each on 4 vCPUs (AMD EPYC), summing to 5 s.", "HSE06+SOC single point with band energies, 2 runs (12 atoms, 3×3×3 k-mesh, light settings): 66 s (bands at 15 k-points) and 83 s (bands at 19 k-points) on 16 vCPUs (AMD EPYC).", "BoltzTraP2, band interpolation and Boltzmann transport (12 atoms, 11 bands, 252 irreducible k-points): 5 s on 4 vCPUs (AMD EPYC).", "BoltzTraP2, band interpolation and search for valleys (12 atoms, 11 bands, 252 irreducible k-points): 3 s on 4 vCPUs (AMD EPYC).", "Together these used 67 vCPU-minutes."]}}